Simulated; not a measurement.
{"series": "HI* → H* + I* on NiSi(111)", "what_changes": "the layer that covers the face", "about": "These values are gathered from the members' own records, and the series may have further members that aren't given here. A pair of members is compared in the methods that have both. The methods disagree on it if two put it in opposite orders, each by more than any stated margin, and it's otherwise too close to tell if one is within that margin. Signs are counted likewise. A percentage is null where the mean size is within the margin. Agreement between methods doesn't show that they're right.", "quantities": [{"quantity": "the top above the free molecule, in eV", "methods_and_checks": ["Plane-wave PAW DFT. rev-vdW-DF2 made the structures and vibrations, from starts that learned potentials proposed, and r²SCAN+rVV10, optB88-vdW and RPBE are single points on those structures. optB88-vdW is close kin to rev-vdW-DF2, so their agreement shows little. RPBE has no dispersion, so it binds large fragments too weakly, to the slab and to each other. A star marks what is adsorbed. Energies are electronic, with no zero-point energy unless they say so. PET-MAD ran with D3 dispersion. A covered cell keeps its whole layer, and no barrier to getting through that is counted. Against 15 barriers of small molecules on Ru, Rh, Ir and NiAl, derived from measurements (three are those of functionals that match molecular beams, one of them RPBE), the mean absolute error was 0.41 eV (46% of the mean size) in rev-vdW-DF2, 0.50 (55%) in r²SCAN+rVV10, 0.35 (39%) in optB88-vdW and 0.16 (18%) in RPBE. On average rev-vdW-DF2 put the 7 from the gas 0.56 eV (77%) too low, the 5 splittings on the surface 0.29 eV (31%) too low and the 3 recombinations 0.28 eV (22%) too high. In rev-vdW-DF2, 29 differences between them of over 0.2 eV (0.87 on average) were 58% off, and 86% had the right sign. So rev-vdW-DF2 missed our pass mark (0.2 eV and 25%, with differences under 50% off and 85% right in sign). RPBE met it. Trends between faces are barely tested. No measured case had a halogen, a precursor or a large ligand, or was on Mo or a silicide. That check is of clean faces. Among spectators only two values were checked, water's binding among O on Ru and CO's barrier to burning among O on Rh (with 0.44 of a layer, against the measured 0.5), and the mean absolute error was 0.18 eV (20% of the mean size) in rev-vdW-DF2, 0.33 (37%) in r²SCAN+rVV10, 0.18 (21%) in optB88-vdW and 0.27 (30%) in RPBE. These are too few for a pass."], "members": [{"member": "none", "note": "The saddle's mode hardly changes the reacting I–H distance, so it's mainly another motion, such as a turn, a slide or an approach to the slab.", "rev-vdW-DF2": -0.34, "r²SCAN+rVV10": -0.38, "optB88-vdW": -0.36, "RPBE": 0.1}, {"member": "I*, 7 in the cell, or 6.0 a nm²", "note": "Its own record lists doubts.", "r²SCAN+rVV10": 0.42, "optB88-vdW": 0.47, "RPBE": 1.3}]}]}